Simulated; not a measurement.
{"formula": "VW2Al", "space_group": "Ama2", "property": "plasma frequency and Fermi velocity", "method": {"name": "r²SCAN", "program": "The DFT code and BoltzTraP2 26.3.1", "known_error": "In our tests on 28 metals, its plasma frequencies missed the measured ones by 13% in the median and were mostly too high, most of all in the magnets Fe and FeSn, at 1.7 and 2.6 times the measured."}, "notes": ["BoltzTraP2 interpolated the bands from 285 irreducible k-points. The sums over the Fermi surface are at 300 K, without spin–orbit coupling. The plasma frequency is Drude's, unscreened. All electrons are taken to have one mean free path λ, which isn't calculated. Correlations that make electrons heavier are left out."], "structure": {"cell": {"a": 4.975, "b": 6.877, "c": 6.906}, "sites": [["V", "4b", 0.25, 0.1275, 0], ["W", "4a", 0, 0, 0.3818], ["W", "4b", 0.25, 0.3757, 0.2517], ["Al", "4b", 0.25, 0.2576, 0.6281]], "relaxed_in": "r²SCAN", "starting_structure": "a calculated one from the Open Quantum Materials Database"}, "values": {"plasma_frequency_eV": 2.05, "rms_fermi_velocity_1e5_m_per_s": 2.46, "resistivity_times_mean_free_path_1e-16_ohm_m2": 31.0, "lowest_plasma_frequency_eV": 1.96, "highest_plasma_frequency_eV": 2.13, "resistivity_times_mean_free_path_along_best_axis_1e-16_ohm_m2": 29.4, "resistivity_times_mean_free_path_along_worst_axis_1e-16_ohm_m2": 33.2}, "ground_state": {"method": "r²SCAN", "program": "dft", "energy_above_hull_meV_per_atom": 18, "magnetic_order": "none"}, "notes_on_the_results": {"notes": ["The plasma frequency is 2.13 eV along c, 2.06 along b and 1.96 along a, with a root mean square of 2.05. On their own k-mesh, these sums have 0.39 states per eV and atom at the Fermi level.", "The resistivity times λ is 29.4 × 10⁻¹⁶ Ω m² along c, 30.5 along b and 33.2 along a, with a harmonic mean of 31.0."]}, "run_times": {"this_property": ["r²SCAN single point with band energies (8 atoms, 360 k-points, bands at 111 k-points): 26 s on 4 vCPUs (AMD EPYC).", "r²SCAN single point with band energies, 2 runs (8 atoms, 360 k-points): 11 s (bands at 285 k-points) and 17 s (bands at 320 k-points) on 16 vCPUs (AMD EPYC).", "BoltzTraP2, band interpolation and Boltzmann transport, 2 runs (8 atoms, 10 bands): 4 s (111 irreducible k-points) and 5 s (285 irreducible k-points) on 4 vCPUs (AMD EPYC).", "Together these used 9.8 vCPU-minutes."]}}